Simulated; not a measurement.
{"property": "migration barrier of a dopant or an impurity", "host": "BN", "host_structure": "zinc-blende", "guest": "P", "defect": "interstitial P", "charge": -1, "unpaired_electrons": 0, "choice_of_charge": "A rough first look in r²SCAN tried the charges +5, +3, +1 and −1. This one was taken as the lowest of those over part of the gap. It needn't be the stable one at a given Fermi level.", "definition": "The highest point of the lowest path that was found on which the guest can travel without end in at least one direction, counted from the defect's lowest form (a form is a relaxed local minimum), at a fixed charge and spin. As for diffusion in equilibrium, the path needn't pass through that form, though a guest that starts there has to get out of it first. The guest may take a host atom's site while that atom stays beside it (within 3.3 Å for the lowest form, unless the path has a lower one, and about 4.7 Å on the way, or 0.3 Å more in the larger cell). It leaves out the energy to form the defect, and any trapping at others.", "method": "Plane-wave PAW DFT in our DFT code, on the host's r²SCAN lattice, with the supercell fixed and all atoms free. Forms were relaxed from many starts and joined by climbing-image elastic bands, in r²SCAN at 420 eV, in 128 sites with one mean-value k-point. The search then went on from its low forms and hops in 432 sites with the Γ point. In all it took 161 relaxations and 162 bands in r²SCAN. r²SCAN's barrier is from single points on the deciding structures, at 520 eV with one mean-value k-point. HSE06's adds to each of those the change from r²SCAN to HSE06 in the 128-site cell, where both relaxed the forms and the bands. HSE06 had no search of its own. The barrier has no spin polarisation. Single points at 420 eV, with the searches' k-points, then tested the lowest form and the highest saddle against r²SCAN's triplet and, if that lay under 2.5 eV above, against a start with opposite spins. Warnings about magnetism can come from those. A charged cell has a uniform background, and no correction, which would nearly cancel in a barrier. There is no zero-point, thermal, spin–orbit or added dispersion term.", "known_errors": "Against measured barriers of interstitials, r²SCAN missed 13 in covalent semiconductors, mostly silicon, by 0.11 eV on average (at worst 0.75 too low); 5 of H, Li and He in TiO₂, SnO₂ and In₂O₃ by 0.42 eV on average (at worst 1.15 too low); and 10 loosely measured ones, most in nitrides, by 0.43 eV on average (at worst 1.15 too low). HSE06 did about as well. None was of a halogen or in HfO₂, ZrO₂ or Al₂O₃, and a measured barrier can include trapping or be along a harder direction. The search can miss a lower form or path. A second one, with other random starts and twice the effort, moved 3 of 97 barriers by over 0.1 eV. VASP, on the same structures, came within 0.02 eV of 18 r²SCAN barriers of closed-shell defects in hosts with a gap, on average, and 0.11 at worst.", "doubts": ["Some of these results are doubtful; see the notes after them."], "migration_barrier_eV": {"r2SCAN": 5.47, "HSE06": 5.74}, "r2SCAN_barrier_is_for_travel": "in all three dimensions", "directions": {"about": "These are r²SCAN's as relaxed, and those by extent count from form A. Directions and planes are in the conventional cell, and stand for their equivalents, which together may span more dimensions than one path does. All but the lowest had a lighter search, and so are upper bounds.", "r2SCAN_barriers_by_extent_of_travel_eV": {"in all three dimensions": 5.45}, "if_it_never_rests_on_a_host_site": {"r2SCAN_barrier_eV": 2.15, "from_a_form_whose_r2SCAN_energy_is_eV": 3.68, "which_is": "P 0.3 Å from a site of N, with a displaced N atom 1.5 Å from it. Nearest to the guest are 1 N at 1.49 Å and 3 B at 1.74 to 1.76 Å."}}, "path": {"about": "Structures and energies here are r²SCAN's as relaxed, before the final single points, and energies count from form A. A letter stands for all of a form's copies by symmetry, and a hop may be taken either way. Up to five of the lowest forms are listed, with those on the path. Other atoms than those named may lie well off their sites.", "forms": {"A": {"r2SCAN_energy_eV": 0.0, "is": "P on a site of N, with a displaced N atom 2.4 Å from it. Nearest to the guest are 4 B at 1.79 to 1.81 Å."}, "B": {"r2SCAN_energy_eV": 1.69, "is": "P on a site of N, with a displaced N atom 2.2 Å from it. Nearest to the guest are 4 B at 1.73 to 1.78 Å."}, "C": {"r2SCAN_energy_eV": 3.0, "is": "P on a site of N, with a displaced N atom 1.6 Å from it. Nearest to the guest are 1 N at 1.60 Å, 3 B at 1.72 to 1.74 Å and 1 B at 2.05 Å."}, "D": {"r2SCAN_energy_eV": 3.44, "is": "P on a site of B, with a displaced B atom 2.8 Å from it. Nearest to the guest are 5 N at 1.56 to 1.81 Å."}, "E": {"r2SCAN_energy_eV": 3.47, "is": "P on a site of N, with a displaced N atom 1.5 Å from it. Nearest to the guest are 1 N at 1.54 Å and 3 B at 1.75 to 1.80 Å."}, "F": {"r2SCAN_energy_eV": 3.68, "is": "P 0.3 Å from a site of N, with a displaced N atom 1.5 Å from it. Nearest to the guest are 1 N at 1.49 Å and 3 B at 1.74 to 1.76 Å."}, "G": {"r2SCAN_energy_eV": 4.2, "is": "P 0.6 Å from a site of N, with a displaced N atom 1.5 Å from it. Nearest to the guest are 1 N at 1.49 Å and 3 B at 1.71 to 1.76 Å."}, "H": {"r2SCAN_energy_eV": 4.45, "is": "P 0.8 Å from a site of B, with a displaced B atom 1.6 Å from it. Nearest to the guest are 1 B at 1.62 Å, 2 N at 1.62 to 1.64 Å and 1 B at 1.90 Å."}, "I": {"r2SCAN_energy_eV": 4.73, "is": "P 0.5 Å from a site of B, with a displaced B atom 1.7 Å from it. Nearest to the guest are 3 N at 1.71 to 1.76 Å and 2 B at 1.73 to 1.85 Å."}}, "hops": [{"hop": 1, "between": ["B", "A"], "largest_moves": "N by 0.9 Å and N by 0.8 Å", "r2SCAN_energies_along_it_eV": [1.69, 2.29, 1.66, 0.65, 0.0]}, {"hop": 2, "between": ["F", "B"], "largest_moves": "N by 1.0 Å", "r2SCAN_energies_along_it_eV": [3.68, 4.59, 3.42, 2.18, 1.69]}, {"hop": 3, "between": ["G", "F"], "largest_moves": "B by 0.7 Å", "r2SCAN_energies_along_it_eV": [4.2, 4.47, 3.86, 3.84, 3.81, 3.68]}, {"hop": 4, "between": ["B", "C"], "largest_moves": "B by 0.8 Å and N by 0.8 Å", "r2SCAN_energies_along_it_eV": [1.69, 2.2, 2.62, 3.55, 3.0]}, {"hop": 5, "between": ["C", "H"], "largest_moves": "N by 1.4 Å and P by 1.3 Å", "r2SCAN_energies_along_it_eV": [3.0, 3.77, 4.07, 4.33, 5.45, 5.37, 4.95, 4.45], "is_the_highest": true}, {"hop": 6, "between": ["H", "I"], "largest_moves": "B by 0.8 Å, B by 0.7 Å, N by 0.7 Å and P by 0.5 Å", "r2SCAN_energies_along_it_eV": [4.45, 5.19, 5.27, 4.96, 4.73]}, {"hop": 7, "between": ["I", "I"], "largest_moves": "B by 0.5 Å and B by 0.5 Å", "r2SCAN_energies_along_it_eV": [4.73, 4.81, 4.83, 4.79, 4.73]}], "a_sequence_of_hops_that_repeats": [1, 2, 3, 3, 2, 4, 5, 6, 7, 6, 5, 4, 1], "at_the_highest_saddle": "Nearest to the guest are 2 B at 1.66 to 1.82 Å and 2 N at 1.70 to 1.78 Å."}, "r2SCAN_as_relaxed_by_sites_in_the_supercell_eV": {"128": 5.73, "432": 5.45, "128, for the larger cell's form and saddle": 5.42}, "structures": {"about": "The cells are the host's r²SCAN ones. The atoms are those within 4.5 Å of the guest, in Å from it, as r²SCAN relaxed them. The saddle needn't lie beside the lowest form.", "space_group": "F-43m (216)", "conventional_cell_ang": [[3.61, 0.0, 0.0], [0.0, 3.61, 0.0], [0.0, 0.0, 3.61]], "supercell_ang": [[0.0, 10.829, 10.829], [10.829, 0.0, 10.829], [10.829, 10.829, 0.0]], "lowest_form": ["P 0.00 0.00 0.00", "B -0.94 1.05 -1.10", "B 1.10 1.05 0.94", "B -0.89 -1.29 0.89", "B 1.08 -0.98 -1.08", "N -1.60 0.65 1.60", "N -1.76 -0.64 1.76", "N 1.94 0.01 1.75", "N -1.75 0.01 -1.94", "N 0.16 -1.98 1.75", "N -1.75 -1.98 -0.16", "N -1.76 1.99 -0.20", "N 0.20 1.99 1.76", "N 1.94 -1.85 -0.10", "N 0.10 -1.85 -1.94", "N 1.94 1.86 -0.09", "N 0.09 1.86 -1.94", "N 1.94 0.00 -1.94", "B 0.99 -0.91 2.60", "B -2.60 -0.91 -0.99", "B -2.62 1.13 0.75", "B -0.75 1.13 2.62", "B -0.78 2.80 0.78", "B 2.81 -0.90 0.81", "B -0.81 -0.90 -2.81", "B 1.04 -2.77 0.81", "B -0.81 -2.77 -1.04", "B 1.01 2.73 -1.01", "B 1.00 0.91 -2.81", "B 2.81 0.91 -1.00", "N 0.07 0.02 3.47", "N -3.47 0.02 -0.07", "N 0.11 -3.65 -0.11", "N 0.12 3.66 -0.12", "N 3.71 0.01 -0.10", "N 0.10 0.01 -3.71", "B -0.79 -2.79 2.66", "B -2.66 -2.79 0.79", "B -2.68 -1.11 2.68", "B -2.63 0.91 -2.83", "B 2.83 0.91 2.63", "B -2.64 2.81 -1.05", "B 1.05 2.81 2.64", "B 2.83 2.74 0.80", "B -0.80 2.74 -2.83", "B 1.00 -2.72 -2.82", "B 2.82 -2.72 -1.00", "B 2.82 -0.90 -2.82", "N -1.71 3.66 1.71", "N -3.57 1.91 1.70", "N -1.70 1.91 3.57", "N -1.71 -3.66 1.71", "N 1.90 -1.81 3.52", "N -3.52 -1.81 -1.90", "N -3.52 1.83 -1.92", "N 1.92 1.83 3.52", "N -1.72 -1.93 3.60", "N -3.60 -1.93 1.72", "N 3.71 -1.80 1.71", "N -1.71 -1.80 -3.71", "N 1.93 -3.65 1.71", "N -1.71 -3.65 -1.93", "N 3.72 1.82 1.71", "N -1.71 1.82 -3.72", "N -1.71 3.67 -1.94", "N 1.94 3.67 1.71"], "highest_saddle": ["P 0.00 0.00 0.00", "B -1.66 -0.08 -0.03", "N -0.01 -1.49 0.82", "N 0.17 1.20 -1.30", "B 0.97 0.43 1.47", "B 0.79 -1.94 -0.22", "B -1.40 -1.33 1.07", "N 1.81 -0.65 -1.25", "B 0.97 2.11 -0.36", "N 1.92 1.26 0.57", "B 0.94 0.23 -2.19", "N -2.08 1.20 0.63", "N -2.06 -0.78 -1.31", "N -0.06 1.16 2.38", "B -1.00 2.02 1.46", "B 2.72 0.24 -0.34", "B -0.99 -1.61 -2.13", "N -0.09 -2.59 -1.28", "N -0.05 2.91 0.55", "N 1.76 -0.67 2.33", "B -0.94 1.99 -2.11", "N -0.05 -0.69 -3.02", "N -1.94 -0.68 2.38", "N 1.86 -2.63 0.56", "B -2.89 0.23 1.51", "N -2.04 -2.58 0.49", "B -0.97 0.18 3.24", "B -2.92 -1.67 -0.39", "B 2.66 -1.61 1.45", "B -2.85 2.04 -0.33", "B -2.83 0.19 -2.17", "B -1.02 -3.44 -0.34", "N 0.06 -2.66 2.50", "N -1.87 2.90 -1.23", "N 3.58 -0.69 0.56", "N 1.81 2.98 -1.26", "N -1.86 1.09 -3.02", "B 0.84 -1.64 3.24", "N 1.80 1.12 -3.09", "B 2.74 2.08 1.48", "B 2.66 -1.61 -2.13", "B 0.87 -3.46 1.53", "N -3.79 -0.71 0.56", "B -0.96 3.81 -0.34", "B 0.84 2.03 3.28", "N 3.59 1.13 -1.26", "B 2.69 2.03 -2.16", "B -0.96 0.20 -3.93", "N -3.72 1.11 -1.25", "B 0.83 -3.44 -2.16", "N 1.76 2.94 2.38", "B 0.85 3.82 1.47", "N -0.05 2.91 -3.04", "B 2.66 0.20 3.25", "N -0.06 -0.71 4.15", "N -1.88 2.93 2.37", "N 1.74 -2.51 -3.04", "B 0.84 -1.61 -3.93", "N -0.07 -4.32 0.57", "N -1.88 -2.52 -3.05", "B 2.70 -3.46 -0.34", "N 3.59 1.13 2.38", "B 0.86 3.83 -2.15"]}, "notes_on_the_results": {"doubts": ["The r²SCAN search in the smaller supercell gave a path whose top lies 0.3 eV above this path's highest saddle in that same cell. The larger one's search is lighter, so a still lower path is likelier than usual."]}, "warnings_in_any_run_including_those_set_aside": {"cutoff_below_recommended": "The cutoff of 420 eV is below the recommended 500 eV.", "changed_spin": "The magnetic moment of an atom or the cell changed by 0.1 Bohr magnetons between two SCF runs.", "neb_end_point": "The first end point is at least 0.186 eV higher than another geometry on the same side of the energy maximum, so the barrier from this end point is underestimated.", "barrier_in_doubt": "The path is highest at an end point, so it has no barrier, to the accuracy of force_tolerance.", "lost_moment": "An atom or the cell lost its initial magnetic moment."}, "run_times": ["a first look at one charge, with several r²SCAN relaxations side by side, in our DFT code (129 atoms): 154 s on 16 vCPUs (AMD EPYC).", "a stretch of the search, which is many r²SCAN relaxations and elastic bands, in our DFT code, 6 runs (129 to 433 atoms): 1,198 to 7,078 s each on 16 vCPUs (AMD EPYC).", "r²SCAN single point, in our DFT code, 2 runs (129 atoms): 14 to 18 s each on 16 vCPUs (AMD EPYC).", "r²SCAN single point, at the higher cutoff and on the finer mesh, in our DFT code, 3 runs (433 atoms): 50 to 72 s each on 16 vCPUs (AMD EPYC).", "relaxations in r²SCAN and then in HSE06, in our DFT code (129 atoms): 55 s on 16 vCPUs (AMD EPYC).", "elastic bands in r²SCAN and then in HSE06, with their ends' relaxations, in our DFT code, 2 runs (129 atoms): 412 to 422 s each on 16 vCPUs (AMD EPYC).", "HSE06 single point, in our DFT code (129 atoms): 41 s on 16 vCPUs (AMD EPYC).", "r²SCAN single points that test a closed shell against spin-polarised states, in our DFT code (433 atoms): 195 s on 16 vCPUs (AMD EPYC).", "r²SCAN and HSE06 single points that test a closed shell against spin-polarised states, in our DFT code, 2 runs (129 atoms): 134 to 155 s each on 16 vCPUs (AMD EPYC)."]}